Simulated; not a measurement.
{"formula": "BaRh6SiSb3", "space_group": "P-6m2", "property": "optical response and colour of a metal", "method": {"name": "r²SCAN", "program": "dft", "known_error": "In our tests on 21 metals, its reflectance near 633 nm missed the measured one by 4 percentage points in the median, but by 19 to 28 in copper, TiN and AuAl₂, and in an earlier test by 38 in VN."}, "notes": ["The spectrum is that of independent particles, without local fields or spin–orbit coupling. The free electrons' damping isn't calculated, but taken as 0.1 eV. The transitions between bands are smeared by 0.1 eV, and their lifetimes, which would smooth peaks and dips, are left out.", "A reflectance is a flat surface's at normal incidence, and the colour is that of its mirror reflection in daylight. They and ε are means over polarisations. The film is free-standing and has that mean ε, and the sunlight is AM1.5G. The sphere is far smaller than the wavelength, and a value for a range is a mean over photon energy.", "The lowest plasmon is taken as the first energy at which ε₁ rises through zero with an ε₂ under 2, or under 5 if that zero is sharp. The strongest peak of energy loss can lie far higher. Over 8 eV ε₁ often grazes zero, so the plasmon can be many eV wide, and another zero could have counted. Its energy hasn't been tested against measurement."], "values": {"unscreened_plasma_energy_of_free_electrons_eV": 3.24, "polarisation_of_plasmon_and_onset": "none, as they are those of the mean ε", "lowest_plasmon_eV": 16.45, "interband_onset_eV": null, "reflectance_percent": {"450 nm": 53, "550 nm": 52, "633 nm": 52, "650 nm": 52}, "permittivity_at_633_nm": {"ε1": 4.0, "ε2": 21}, "interband_ε2": {"0.5 eV": 40, "0.75 eV": 32, "1 eV": 23, "1.25 eV": 24, "1.5 eV": 27, "2 eV": 21, "3 eV": 13, "5 eV": 7.1}, "colour_CIELAB": {"L*": 78, "a*": -1, "b*": 0, "C*": 1}, "sunlight_absorbed_by_an_opaque_piece_percent": 46, "daylight_through_a_10_nm_film_percent": 21, "width_of_hyperbolic_range_eV": 0.0, "absorption_of_a_small_sphere_in_water_um2_per_um3": {"400 to 700 nm": 14, "700 to 1350 nm": 4.8}, "mean_interband_ε2_from_800_to_2500_nm": 28}, "structure": {"cell": {"a": 7.523, "c": 3.997}, "sites": [["Ba", "1a", 0, 0, 0], ["Rh", "3j", 0.5237, 0.4763, 0], ["Rh", "3k", 0.2124, 0.7876, 0.5], ["Si", "1c", "1/3", "2/3", 0], ["Sb", "3k", 0.8052, 0.1948, 0.5]], "relaxed_in": "r²SCAN", "starting_structure": "a calculated one from the Open Quantum Materials Database"}, "ground_state": {"method": "r²SCAN", "program": "dft", "energy_above_hull_meV_per_atom": 44, "magnetic_order": "none"}, "notes_on_the_results": {"notes": ["The free electrons' plasma energy is 3.24 eV (3.2 across c and 3.3 along c). The mean ε₁ first rises through zero at 0.87 eV, but with an ε₂ of 25 that is too damped to count as a plasmon. The lowest zero that is sharp, or has little loss, is the plasmon at 16.45 eV.", "The mean ε₂ of the transitions between bands is already over 1 at 0.3 eV, the lowest energy that is looked at, so no onset is given. A clear window, in which it stays under 1 just above the plasmon, is looked for only where the plasmon lies under 5 eV.", "The absorption of a small sphere of it in water has no strong, clear peak between 0.5 and 5 eV, but rises to 57 μm² per μm³ by 5 eV. The sphere's plasmon needs ε₁ near −3.5 and a small ε₂.", "From 6.25 eV to 7.00 eV, ε₁ is negative for one polarisation and positive for another, and that is the widest of several such stretches. But to count as hyperbolic it has to be larger in size than ε₂ in both, and no such range is 0.05 eV wide. Within that stretch it comes nearest at 6.48 eV, where ε is 1.2 + 7.3i across c and −1.1 + 6.9i along c."]}, "run_times": {"this_property": ["r²SCAN single point with independent-particle optics (11 atoms, 396 k-points, 176 bands, k·p interpolation between the k-points): 2.6 min on 4 vCPUs (AMD EPYC)."]}}